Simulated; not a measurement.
{"material": "amorphous Si₁O₀.₈N₀.₈ on GaP", "family": "amorphous insulators on silicon, germanium and other cubic channels", "design": {"channel": "GaP", "host": "Si", "guest": null, "share": 0.5, "nitrogen": 0.5}, "what": "one periodic stack of amorphous Si₁O₀.₈N₀.₈ and GaP(001), with two interfaces", "formula": "Ga48N50O49P40Si56", "method": "A stack is periodic, with two abrupt interfaces on GaP(001), and has no native oxide, interlayer, hydrogen or fixed charge. Both of the channel's faces end in Ga. The insulator has just enough extra anions to take the electrons of the faces' cut bonds. The insulator was melted and quenched between the faces by the learned potential PET-MAD, with every mass set to 25 u, under restraints that keep the channel whole, its back bonds free of anions, the anions apart and the film unpolarised. Then r²SCAN relaxed it for up to about eight steps at one k-point, with the channel's inner planes held, and lined up the two sides by the potentials at their atoms. The insulator's edges are medians over 5 cells of the glass alone, which PET-MAD quenched and r²SCAN relaxed. They are from PBE0 with 1/ε∞ of exact exchange, in one snapshot of PET-MAD's zero-point and 300 K vibrations. The channel's edges are HSE06's at r²SCAN's lattice, with the valence edge raised as spin–orbit coupling raises r²SCAN's. The code is our DFT code, but for the channel's lattice and spin–orbit shift and the glass's ε∞, which are VASP's.", "check_against_measurements": {"summary": "This method failed its check, against internal photoemission from one group on 12 channels and photoemission from seven groups on silicon. Between channels, a change in the insulator's conduction edge over the channel's valence edge was 0.68 eV off (root mean square), where 0.5 was allowed and predicting no change gives 0.70. A change of insulator was 0.69 eV off for electrons, against 0.64, and 0.87 for holes, against 0.92. Without silica, both were about twice as far off as predicting no change. Against internal photoemission, the conduction edges of insulators other than silica lay 0.5 eV too low on silicon, on average, and 0.5 eV too high on germanium. Barriers for holes were 0.7 eV too high on average, and Al₂O₃'s and HfO₂'s on silicon 0.9 to 2.3 eV too high. Nine of the alloy channels weren't compared, SiGe among them. The channel's gap, which the barrier for electrons subtracts, is unchecked, as are the density, the permittivity and the bonds.", "properties": {}}, "caveats": ["The potential feels no long-range field, and it sets where the ions near the interface end up, and so the interface's dipole. Melting eight pairs again in r²SCAN moved their mean barriers by up to 0.7 eV, and the standard errors leave that out.", "A stack has a gap if r²SCAN gives it over 0.3 eV at its one k-point. The others are averaged in, and the mean is unsound if they are the majority.", "By our own rule, a cell is partly crystallised if its cations' strongest Bragg peak is over half a perfect crystal's. Glassy ones have 0.15 to 0.4 of it, and some lie between.", "The hybrid's gaps of these glasses can miss those of real films by about 2 eV either way. Silica's is 9.9 eV against a measured 8.9 (Afanas'ev and Stesmans, 2000)."], "this_stack": {"electron_barrier_ev": 2.29, "hole_barrier_ev": 1.9, "r2scan_gap_at_one_k_point_ev": 1.126}, "mean_of_all_stacks": {"electron_barrier_ev": null, "hole_barrier_ev": null, "percent_with_a_gap": 30.0}, "partly_crystallised": false, "strongest_bragg_peak_of_the_cations": 0.153, "mean_atom_of_the_channel_faces": {"bonds_to_insulator_anions": 1.812, "bonds_to_insulator_cations": 0.062, "bonds_along_the_face": 0.0, "share_with_under_four_bonds": 0.312}, "largest_force_left_ev_angstrom": 0.149, "quench_ps": 13.8, "structure_from_learned_potential": {"lattice_angstrom": [[10.9, 0.0, 0.0], [0.0, 10.9, 0.0], [0.0, 0.0, 31.805]], "sites_fractional": [["Ga", 0.0733, 0.0276, 0.4271], ["Ga", 0.2341, 0.2567, 0.433], ["Ga", 0.9984, 0.4911, 0.4277], ["Ga", 0.2164, 0.7143, 0.4365], ["Ga", 0.5334, 0.0401, 0.4334], ["Ga", 0.7914, 0.2729, 0.4267], ["Ga", 0.5253, 0.5066, 0.4221], ["Ga", 0.7321, 0.7287, 0.4139], ["P", 0.1249, 0.3715, 0.3842], ["P", 0.388, 0.1433, 0.3888], ["P", 0.1405, 0.8677, 0.3863], ["P", 0.3716, 0.6225, 0.3899], ["P", 0.6422, 0.371, 0.3834], ["P", 0.8975, 0.1197, 0.3903], ["P", 0.6242, 0.89, 0.3877], ["P", 0.8837, 0.6244, 0.3822], ["Ga", 0.0031, 0.2492, 0.3421], ["Ga", 0.2623, 0.0071, 0.3448], ["Ga", 0.0057, 0.7576, 0.3422], ["Ga", 0.2532, 0.4999, 0.3438], ["Ga", 0.5052, 0.2547, 0.3418], ["Ga", 0.7584, 0.0041, 0.344], ["Ga", 0.4939, 0.7508, 0.3447], ["Ga", 0.7544, 0.5033, 0.3403], ["P", 0.125, 0.125, 0.2999], ["P", 0.375, 0.375, 0.2999], ["P", 0.125, 0.625, 0.2999], ["P", 0.375, 0.875, 0.2999], ["P", 0.625, 0.125, 0.2999], ["P", 0.875, 0.375, 0.2999], ["P", 0.625, 0.625, 0.2999], ["P", 0.875, 0.875, 0.2999], ["Ga", 0.0, 0.0, 0.257], ["Ga", 0.25, 0.25, 0.257], ["Ga", 0.0, 0.5, 0.257], ["Ga", 0.25, 0.75, 0.257], ["Ga", 0.5, 0.0, 0.257], ["Ga", 0.75, 0.25, 0.257], ["Ga", 0.5, 0.5, 0.257], ["Ga", 0.75, 0.75, 0.257], ["P", 0.125, 0.375, 0.2142], ["P", 0.375, 0.125, 0.2142], ["P", 0.125, 0.875, 0.2142], ["P", 0.375, 0.625, 0.2142], ["P", 0.625, 0.375, 0.2142], ["P", 0.875, 0.125, 0.2142], ["P", 0.625, 0.875, 0.2142], ["P", 0.875, 0.625, 0.2142], ["Ga", 0.0, 0.25, 0.1714], ["Ga", 0.25, 0.0, 0.1714], ["Ga", 0.0, 0.75, 0.1714], ["Ga", 0.25, 0.5, 0.1714], ["Ga", 0.5, 0.25, 0.1714], ["Ga", 0.75, 0.0, 0.1714], ["Ga", 0.5, 0.75, 0.1714], ["Ga", 0.75, 0.5, 0.1714], ["P", 0.125, 0.125, 0.1285], ["P", 0.375, 0.375, 0.1285], ["P", 0.125, 0.625, 0.1285], ["P", 0.375, 0.875, 0.1285], ["P", 0.625, 0.125, 0.1285], ["P", 0.875, 0.375, 0.1285], ["P", 0.625, 0.625, 0.1285], ["P", 0.875, 0.875, 0.1285], ["Ga", 0.0089, 0.9951, 0.0873], ["Ga", 0.2542, 0.2477, 0.0833], ["Ga", 0.992, 0.5039, 0.0851], ["Ga", 0.2473, 0.7555, 0.0869], ["Ga", 0.4978, 0.9952, 0.0827], ["Ga", 0.746, 0.2563, 0.087], ["Ga", 0.5041, 0.493, 0.0859], ["Ga", 0.7514, 0.7462, 0.0836], ["P", 0.1246, 0.3844, 0.0437], ["P", 0.3751, 0.1147, 0.0356], ["P", 0.1299, 0.8774, 0.0425], ["P", 0.3663, 0.6231, 0.047], ["P", 0.6345, 0.3812, 0.0432], ["P", 0.8808, 0.1199, 0.0475], ["P", 0.6235, 0.8624, 0.0353], ["P", 0.8671, 0.6225, 0.0375], ["Ga", 0.9957, 0.2556, 0.0085], ["Ga", 0.2532, 0.9795, 0.9905], ["Ga", 0.0077, 0.747, 0.0011], ["Ga", 0.2236, 0.5328, 0.9991], ["Ga", 0.5396, 0.2213, 0.0045], ["Ga", 0.7494, 0.0126, 0.0031], ["Ga", 0.5031, 0.6998, 0.9997], ["Ga", 0.7384, 0.5373, 0.9796], ["Si", 0.7034, 0.3727, 0.6577], ["N", 0.7952, 0.0492, 0.6368], ["Si", 0.2305, 0.5951, 0.812], ["O", 0.507, 0.4168, 0.4734], ["N", 0.1129, 0.8323, 0.8956], ["Si", 0.398, 0.8634, 0.909], ["O", 0.3989, 0.9629, 0.7044], ["N", 0.7545, 0.8623, 0.5791], ["Si", 0.3752, 0.5972, 0.8847], ["Si", 0.8991, 0.4197, 0.5993], ["O", 0.0612, 0.662, 0.5285], ["Si", 0.1694, 0.8587, 0.8458], ["N", 0.7852, 0.2455, 0.6859], ["Si", 0.1431, 0.3257, 0.8498], ["Si", 0.9385, 0.2321, 0.7043], ["O", 0.253, 0.3428, 0.7465], ["N", 0.8758, 0.197, 0.512], ["O", 0.4097, 0.9593, 0.4677], ["Si", 0.8376, 0.1007, 0.876], ["O", 0.9763, 0.0981, 0.5792], ["N", 0.6013, 0.5886, 0.5309], ["N", 0.9344, 0.8348, 0.952], ["O", 0.4041, 0.7644, 0.5485], ["N", 0.9125, 0.4617, 0.5468], ["N", 0.1848, 0.1076, 0.4623], ["Si", 0.8334, 0.8951, 0.6201], ["Si", 0.0799, 0.1558, 0.9238], ["O", 0.9876, 0.3723, 0.7089], ["O", 0.8428, 0.7123, 0.5178], ["Si", 0.349, 0.0155, 0.5889], ["N", 0.5556, 0.5664, 0.9617], ["O", 0.6416, 0.1478, 0.5476], ["O", 0.9868, 0.9042, 0.6231], ["O", 0.5867, 0.891, 0.6603], ["Si", 0.7186, 0.0999, 0.6806], ["N", 0.4282, 0.4531, 0.8978], ["N", 0.8818, 0.1128, 0.8245], ["O", 0.0982, 0.6065, 0.4466], ["Si", 0.0284, 0.1007, 0.8011], ["O", 0.5193, 0.0088, 0.8287], ["Si", 0.5386, 0.4733, 0.729], ["O", 0.5449, 0.3916, 0.8282], ["N", 0.6606, 0.1512, 0.7723], ["N", 0.4756, 0.8031, 0.7822], ["N", 0.3768, 0.8893, 0.6192], ["N", 0.0206, 0.1739, 0.6596], ["O", 0.0283, 0.4263, 0.626], ["Si", 0.0358, 0.4739, 0.6747], ["Si", 0.8613, 0.3581, 0.5086], ["Si", 0.733, 0.1203, 0.5074], ["N", 0.1327, 0.0359, 0.953], ["Si", 0.9404, 0.0544, 0.53], ["O", 0.1666, 0.7316, 0.8185], ["Si", 0.5572, 0.0643, 0.8741], ["N", 0.3806, 0.5906, 0.8315], ["Si", 0.3255, 0.7568, 0.5921], ["O", 0.7236, 0.7485, 0.7964], ["Si", 0.9072, 0.1517, 0.6209], ["Si", 0.2663, 0.4763, 0.7265], ["Si", 0.4417, 0.8727, 0.667], ["N", 0.5852, 0.295, 0.6277], ["Si", 0.7683, 0.6764, 0.8379], ["N", 0.3248, 0.8852, 0.8575], ["N", 0.0051, 0.2667, 0.951], ["N", 0.5459, 0.3085, 0.9523], ["N", 0.7898, 0.3973, 0.9491], ["Si", 0.599, 0.725, 0.7683], ["O", 0.2378, 0.6192, 0.8996], ["N", 0.681, 0.1387, 0.9748], ["N", 0.225, 0.8062, 0.4868], ["O", 0.85, 0.278, 0.6016], ["N", 0.9842, 0.6195, 0.9017], ["Si", 0.4382, 0.8896, 0.8201], ["N", 0.0464, 0.9363, 0.5355], ["Si", 0.8047, 0.1374, 0.7793], ["Si", 0.906, 0.341, 0.9186], ["O", 0.6627, 0.139, 0.461], ["Si", 0.0339, 0.9342, 0.9268], ["N", 0.8876, 0.3906, 0.4571], ["O", 0.1764, 0.0534, 0.7066], ["N", 0.1305, 0.4888, 0.8341], ["N", 0.4653, 0.7187, 0.905], ["O", 0.1772, 0.4987, 0.6864], ["N", 0.3115, 0.3153, 0.8333], ["N", 0.5697, 0.5681, 0.7704], ["Si", 0.404, 0.3254, 0.498], ["O", 0.3376, 0.8675, 0.9555], ["O", 0.649, 0.8201, 0.4978], ["O", 0.7035, 0.0385, 0.8775], ["O", 0.7352, 0.979, 0.7114], ["N", 0.4833, 0.3451, 0.5448], ["O", 0.8233, 0.781, 0.87], ["O", 0.276, 0.3639, 0.4771], ["Si", 0.5806, 0.6874, 0.4932], ["Si", 0.7675, 0.8414, 0.5293], ["Si", 0.5323, 0.1912, 0.75], ["O", 0.5134, 0.3355, 0.7454], ["Si", 0.4435, 0.3338, 0.8605], ["O", 0.7934, 0.2313, 0.9016], ["N", 0.7424, 0.6727, 0.9376], ["N", 0.3224, 0.1835, 0.6713], ["Si", 0.548, 0.2325, 0.5757], ["O", 0.7107, 0.3622, 0.5142], ["O", 0.6503, 0.7434, 0.7213], ["Si", 0.2743, 0.2507, 0.7868], ["O", 0.6359, 0.6257, 0.4464], ["O", 0.4489, 0.7341, 0.4748], ["Si", 0.3811, 0.6138, 0.6645], ["N", 0.1266, 0.2188, 0.8052], ["O", 0.3366, 0.4282, 0.9757], ["O", 0.0976, 0.9698, 0.817], ["N", 0.3246, 0.9922, 0.5376], ["N", 0.3788, 0.1428, 0.7612], ["Si", 0.1703, 0.1231, 0.6599], ["O", 0.4148, 0.7399, 0.6877], ["O", 0.5598, 0.1447, 0.6915], ["O", 0.4979, 0.975, 0.9093], ["N", 0.6354, 0.6071, 0.8587], ["N", 0.4446, 0.1347, 0.6007], ["N", 0.9363, 0.1411, 0.7497], ["Si", 0.5315, 0.5393, 0.8219], ["O", 0.1925, 0.0455, 0.6127], ["Si", 0.695, 0.2691, 0.9457], ["N", 0.4045, 0.5037, 0.7012], ["O", 0.6447, 0.4605, 0.694], ["N", 0.805, 0.7805, 0.6581], ["O", 0.9581, 0.5996, 0.6784], ["Si", 0.3703, 0.8348, 0.5043], ["N", 0.7888, 0.4858, 0.632], ["Si", 0.9891, 0.522, 0.8579], ["N", 0.9668, 0.0561, 0.9007], ["Si", 0.6074, 0.6445, 0.9128], ["Si", 0.9289, 0.6224, 0.5463], ["Si", 0.4623, 0.436, 0.95], ["N", 0.9778, 0.371, 0.8728], ["O", 0.9184, 0.6511, 0.5969], ["O", 0.8767, 0.5763, 0.8282], ["Si", 0.1188, 0.6825, 0.9202], ["N", 0.3429, 0.6216, 0.6162], ["N", 0.8138, 0.983, 0.5088], ["Si", 0.8717, 0.7294, 0.916], ["Si", 0.5889, 0.4452, 0.5208], ["Si", 0.0912, 0.9331, 0.5886], ["O", 0.508, 0.2039, 0.8754], ["Si", 0.8537, 0.6354, 0.6434], ["Si", 0.3222, 0.0833, 0.7153], ["N", 0.1813, 0.8077, 0.5788], ["O", 0.4111, 0.1789, 0.4887], ["Si", 0.1258, 0.7962, 0.5275], ["N", 0.1318, 0.6568, 0.9726], ["Si", 0.3142, 0.0632, 0.4907], ["Si", 0.4683, 0.1999, 0.6492], ["O", 0.2395, 0.5789, 0.7613], ["O", 0.1674, 0.2257, 0.8902], ["Si", 0.6996, 0.844, 0.6898]]}, "structure_after_r2scan": {"lattice_angstrom": [[10.9, 0.0, 0.0], [0.0, 10.9, 0.0], [0.0, 0.0, 31.805]], "sites_fractional": [["Ga", 0.0631, 0.025, 0.4267], ["Ga", 0.2273, 0.252, 0.4321], ["Ga", 0.9867, 0.4875, 0.4278], ["Ga", 0.1994, 0.7097, 0.4349], ["Ga", 0.5193, 0.0489, 0.438], ["Ga", 0.7809, 0.2693, 0.4281], ["Ga", 0.5191, 0.5037, 0.4217], ["Ga", 0.7273, 0.7304, 0.4153], ["P", 0.118, 0.3708, 0.3845], ["P", 0.3806, 0.1406, 0.3883], ["P", 0.1324, 0.8656, 0.3858], ["P", 0.3645, 0.6206, 0.3901], ["P", 0.6368, 0.3686, 0.3832], ["P", 0.8908, 0.1195, 0.3905], ["P", 0.6164, 0.8919, 0.3902], ["P", 0.877, 0.6241, 0.3824], ["Ga", 0.9994, 0.2467, 0.3421], ["Ga", 0.2582, 0.0034, 0.3446], ["Ga", 0.0011, 0.7537, 0.3416], ["Ga", 0.2494, 0.497, 0.3436], ["Ga", 0.5018, 0.251, 0.3416], ["Ga", 0.7539, 0.001, 0.3449], ["Ga", 0.4922, 0.7498, 0.3456], ["Ga", 0.7508, 0.5006, 0.3405], ["P", 0.125, 0.125, 0.2999], ["P", 0.375, 0.375, 0.2999], ["P", 0.125, 0.625, 0.2999], ["P", 0.375, 0.875, 0.2999], ["P", 0.625, 0.125, 0.2999], ["P", 0.875, 0.375, 0.2999], ["P", 0.625, 0.625, 0.2999], ["P", 0.875, 0.875, 0.2999], ["Ga", 0.0, 0.0, 0.257], ["Ga", 0.25, 0.25, 0.257], ["Ga", 0.0, 0.5, 0.257], ["Ga", 0.25, 0.75, 0.257], ["Ga", 0.5, 0.0, 0.257], ["Ga", 0.75, 0.25, 0.257], ["Ga", 0.5, 0.5, 0.257], ["Ga", 0.75, 0.75, 0.257], ["P", 0.125, 0.375, 0.2142], ["P", 0.375, 0.125, 0.2142], ["P", 0.125, 0.875, 0.2142], ["P", 0.375, 0.625, 0.2142], ["P", 0.625, 0.375, 0.2142], ["P", 0.875, 0.125, 0.2142], ["P", 0.625, 0.875, 0.2142], ["P", 0.875, 0.625, 0.2142], ["Ga", 0.0, 0.25, 0.1714], ["Ga", 0.25, 0.0, 0.1714], ["Ga", 0.0, 0.75, 0.1714], ["Ga", 0.25, 0.5, 0.1714], ["Ga", 0.5, 0.25, 0.1714], ["Ga", 0.75, 0.0, 0.1714], ["Ga", 0.5, 0.75, 0.1714], ["Ga", 0.75, 0.5, 0.1714], ["P", 0.125, 0.125, 0.1285], ["P", 0.375, 0.375, 0.1285], ["P", 0.125, 0.625, 0.1285], ["P", 0.375, 0.875, 0.1285], ["P", 0.625, 0.125, 0.1285], ["P", 0.875, 0.375, 0.1285], ["P", 0.625, 0.625, 0.1285], ["P", 0.875, 0.875, 0.1285], ["Ga", 0.0066, 0.9969, 0.0874], ["Ga", 0.2523, 0.2496, 0.0831], ["Ga", 0.9902, 0.5052, 0.0849], ["Ga", 0.2463, 0.7563, 0.0869], ["Ga", 0.4957, 0.9971, 0.0822], ["Ga", 0.7458, 0.2563, 0.0868], ["Ga", 0.5022, 0.4952, 0.0858], ["Ga", 0.7483, 0.7487, 0.0832], ["P", 0.1223, 0.3859, 0.0437], ["P", 0.3717, 0.1179, 0.0356], ["P", 0.127, 0.8787, 0.0428], ["P", 0.364, 0.6242, 0.047], ["P", 0.6329, 0.3824, 0.0436], ["P", 0.8785, 0.1203, 0.0472], ["P", 0.6194, 0.8645, 0.0351], ["P", 0.864, 0.6242, 0.0378], ["Ga", 0.9909, 0.2582, 0.0083], ["Ga", 0.2476, 0.9833, 0.9909], ["Ga", 0.0032, 0.7502, 0.0013], ["Ga", 0.2197, 0.5359, 0.9993], ["Ga", 0.5355, 0.2246, 0.0045], ["Ga", 0.7448, 0.015, 0.0029], ["Ga", 0.4968, 0.7059, 0.9988], ["Ga", 0.7329, 0.5429, 0.9802], ["Si", 0.6938, 0.377, 0.6582], ["N", 0.7862, 0.052, 0.6357], ["Si", 0.2251, 0.6026, 0.812], ["O", 0.5012, 0.41, 0.4726], ["N", 0.1066, 0.8387, 0.8963], ["Si", 0.3926, 0.8696, 0.9097], ["O", 0.3864, 0.9691, 0.7045], ["N", 0.7364, 0.8578, 0.5787], ["Si", 0.3694, 0.6036, 0.8852], ["Si", 0.8914, 0.4218, 0.5994], ["O", 0.0539, 0.6642, 0.5298], ["Si", 0.1629, 0.8661, 0.8464], ["N", 0.7748, 0.2493, 0.6857], ["Si", 0.1358, 0.3329, 0.8501], ["Si", 0.9269, 0.2374, 0.7047], ["O", 0.2455, 0.3527, 0.7473], ["N", 0.8679, 0.1975, 0.5135], ["O", 0.402, 0.9521, 0.4754], ["Si", 0.8308, 0.1066, 0.8771], ["O", 0.9753, 0.0949, 0.5795], ["N", 0.5902, 0.5834, 0.5313], ["N", 0.9286, 0.8397, 0.9527], ["O", 0.3978, 0.7899, 0.5465], ["N", 0.9045, 0.4641, 0.547], ["N", 0.1792, 0.1019, 0.4598], ["Si", 0.8194, 0.8953, 0.6184], ["Si", 0.0743, 0.1615, 0.9243], ["O", 0.9773, 0.377, 0.7092], ["O", 0.8352, 0.7143, 0.5172], ["Si", 0.33, 0.0309, 0.5915], ["N", 0.5502, 0.5719, 0.9621], ["O", 0.6331, 0.1472, 0.5498], ["O", 0.9728, 0.9019, 0.6202], ["O", 0.5767, 0.9015, 0.661], ["Si", 0.7099, 0.1036, 0.6798], ["N", 0.4226, 0.4595, 0.8985], ["N", 0.8739, 0.119, 0.8255], ["O", 0.0885, 0.5989, 0.4487], ["Si", 0.0202, 0.1086, 0.8014], ["O", 0.5142, 0.0154, 0.8305], ["Si", 0.5292, 0.4812, 0.7285], ["O", 0.5377, 0.3977, 0.8286], ["N", 0.652, 0.1609, 0.7733], ["N", 0.4694, 0.8127, 0.783], ["N", 0.3664, 0.9, 0.6191], ["N", 0.009, 0.1768, 0.6608], ["O", 0.0196, 0.4304, 0.6266], ["Si", 0.025, 0.4793, 0.6752], ["Si", 0.8532, 0.3586, 0.5093], ["Si", 0.7237, 0.1235, 0.5093], ["N", 0.1255, 0.0418, 0.9543], ["Si", 0.9301, 0.054, 0.5293], ["O", 0.1613, 0.7392, 0.8191], ["Si", 0.5503, 0.0719, 0.8759], ["N", 0.3741, 0.5965, 0.8321], ["Si", 0.319, 0.7716, 0.5908], ["O", 0.7159, 0.7524, 0.7963], ["Si", 0.901, 0.1522, 0.6208], ["Si", 0.2585, 0.4853, 0.7261], ["Si", 0.4314, 0.8816, 0.6665], ["N", 0.5761, 0.3, 0.629], ["Si", 0.7613, 0.6816, 0.8379], ["N", 0.3187, 0.8923, 0.8585], ["N", 0.0017, 0.2739, 0.9514], ["N", 0.5438, 0.3151, 0.953], ["N", 0.7872, 0.4034, 0.9504], ["Si", 0.5902, 0.7321, 0.7684], ["O", 0.2327, 0.6259, 0.9004], ["N", 0.6784, 0.1444, 0.9756], ["N", 0.2165, 0.7995, 0.4863], ["O", 0.8473, 0.2784, 0.6007], ["N", 0.9786, 0.6259, 0.9022], ["Si", 0.4314, 0.8984, 0.8208], ["N", 0.0329, 0.9356, 0.5332], ["Si", 0.7955, 0.1449, 0.7803], ["Si", 0.9024, 0.3482, 0.9192], ["O", 0.6563, 0.145, 0.4624], ["Si", 0.0275, 0.9398, 0.9276], ["N", 0.877, 0.3879, 0.4576], ["O", 0.1659, 0.0636, 0.7103], ["N", 0.125, 0.4968, 0.8345], ["N", 0.4604, 0.7254, 0.9054], ["O", 0.1653, 0.5076, 0.6872], ["N", 0.3043, 0.322, 0.8341], ["N", 0.5601, 0.5748, 0.7703], ["Si", 0.3997, 0.3153, 0.4966], ["O", 0.3323, 0.871, 0.9565], ["O", 0.64, 0.8143, 0.4962], ["O", 0.6965, 0.0458, 0.8799], ["O", 0.7286, 0.9843, 0.7111], ["N", 0.4738, 0.3382, 0.5438], ["O", 0.8158, 0.7862, 0.8703], ["O", 0.2694, 0.3531, 0.4777], ["Si", 0.5792, 0.6782, 0.4923], ["Si", 0.7554, 0.8416, 0.5289], ["Si", 0.5242, 0.1993, 0.7502], ["O", 0.5036, 0.3435, 0.7451], ["Si", 0.4363, 0.3406, 0.861], ["O", 0.7896, 0.2384, 0.9025], ["N", 0.7366, 0.6784, 0.9381], ["N", 0.3114, 0.1919, 0.6734], ["Si", 0.5382, 0.2322, 0.5777], ["O", 0.7026, 0.3592, 0.5157], ["O", 0.6395, 0.7502, 0.7213], ["Si", 0.2667, 0.2593, 0.7873], ["O", 0.6359, 0.6179, 0.4462], ["O", 0.4441, 0.7137, 0.4725], ["Si", 0.3746, 0.6215, 0.6622], ["N", 0.1189, 0.2264, 0.8056], ["O", 0.3337, 0.4305, 0.9771], ["O", 0.0907, 0.9775, 0.8177], ["N", 0.2827, 0.041, 0.5432], ["N", 0.3713, 0.1505, 0.7623], ["Si", 0.1588, 0.1297, 0.6629], ["O", 0.406, 0.7468, 0.6863], ["O", 0.5502, 0.1509, 0.693], ["O", 0.4905, 0.9831, 0.9112], ["N", 0.6297, 0.6118, 0.859], ["N", 0.4367, 0.139, 0.6042], ["N", 0.9264, 0.1491, 0.7508], ["Si", 0.5244, 0.5451, 0.8219], ["O", 0.1793, 0.0486, 0.6179], ["Si", 0.6924, 0.275, 0.9466], ["N", 0.3956, 0.5111, 0.6996], ["O", 0.6375, 0.4676, 0.6943], ["N", 0.7912, 0.7829, 0.6574], ["O", 0.9449, 0.6036, 0.6785], ["Si", 0.3653, 0.8143, 0.498], ["N", 0.7796, 0.4871, 0.6315], ["Si", 0.984, 0.5293, 0.858], ["N", 0.9591, 0.0621, 0.9023], ["Si", 0.6021, 0.65, 0.9128], ["Si", 0.9205, 0.6248, 0.5463], ["Si", 0.4577, 0.4409, 0.9504], ["N", 0.9736, 0.3789, 0.8733], ["O", 0.9077, 0.6532, 0.5967], ["O", 0.871, 0.5827, 0.8286], ["Si", 0.1132, 0.6883, 0.9208], ["N", 0.3386, 0.6339, 0.6136], ["N", 0.8006, 0.9848, 0.5095], ["Si", 0.8654, 0.7348, 0.9162], ["Si", 0.5787, 0.4399, 0.5206], ["Si", 0.0783, 0.9437, 0.587], ["O", 0.501, 0.2114, 0.8769], ["Si", 0.8419, 0.6384, 0.6429], ["Si", 0.3131, 0.0905, 0.7168], ["N", 0.1742, 0.8196, 0.5777], ["O", 0.4109, 0.1697, 0.4832], ["Si", 0.1167, 0.7989, 0.5275], ["N", 0.1269, 0.6597, 0.9732], ["Si", 0.2993, 0.0639, 0.4934], ["Si", 0.458, 0.2074, 0.6515], ["O", 0.2359, 0.5879, 0.7614], ["O", 0.1601, 0.2315, 0.8903], ["Si", 0.6894, 0.8499, 0.6897]]}, "definitions": "The barrier for holes is the channel's valence edge less the insulator's, and that for electrons is the insulator's conduction edge less the channel's. By our own rule, the glass's valence edge passes over one filled level for every 20 anions, which in oxides usually puts it 0.2 to 0.7 eV under the highest, and with nitrogen can put it further. Its conduction edge passes over up to as many empty levels that are spread over fewer than ten atoms.", "notes_on_the_results": {"why_null": "Most of this design's stacks have no gap, so charge can cross their interfaces and pin the line-up. The mean barriers are left null, as are those of each stack with no gap."}, "run_times": ["r²SCAN and HSE06 on the channel's crystal in our DFT code (8 atoms): 15 s on 16 vCPUs (AMD EPYC).", "melt, quench and vibrations of the glass with PET-MAD, 6 runs (125 atoms): 1,807 to 3,124 s each on 4 vCPUs (AMD EPYC).", "r²SCAN relaxation of the glass in our DFT code, 5 runs (125 atoms): 89 to 434 s each on 16 vCPUs (AMD EPYC).", "levels of the glass in our DFT code, once with HSE06 and twice with dielectric-dependent PBE0, 5 runs (125 atoms): 281 to 481 s each on 16 vCPUs (AMD EPYC, Intel Xeon).", "r²SCAN relaxation of the glass in our DFT code, with no result: 279 s on 16 vCPUs (AMD EPYC).", "melt and quench of the insulator on the channel with PET-MAD, 10 runs (243 atoms): 512 to 3,422 s each on 16 vCPUs (AMD EPYC, Intel Xeon).", "r²SCAN relaxation of the stack in our DFT code, 10 runs (243 atoms): 163 to 437 s each on 16 vCPUs (AMD EPYC, Intel Xeon)."]}